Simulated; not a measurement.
{"formula": "Ra2PuAmO6", "space_group": "Fm-3m", "property": "relaxed structure and formation energy", "method": {"name": "r²SCAN", "program": "dft", "known_error": "On compounds of Pa to Cm in our tests, with or without rVV10, it missed over 50 measured formation enthalpies by 0.07 to 0.08 eV per atom and 147 volumes by 2.2% on average."}, "notes": ["DFT took every step of the relaxation. No distortion of lower symmetry was looked for, except any that an order of spins or orbitals brings, so the crystal may be unstable against one.", "The values with spin–orbit coupling rest on a further run, with no atom moved and the spins started along c. All the others leave it out. With Pa to Cm we haven't tested the coupling's effect on the formation energy against measurement, and it can differ much between functionals and between programs.", "The hull is built from a list of measured and predicted phases of these elements, in the same method. Most of those were relaxed by a learned potential and then loosely by DFT, which in a few left the potential's cell as it was.", "In our tests the cohesive energies of Th to Cm missed by up to 1 eV per atom.", "The density takes Pu's mass number as 244.", "The density takes Am's mass number as 243.", "Our list of phases has no other structure of this formula, so none was compared.", "Nearly all the compounds of Am and Ra from which the hull is built are copies of like elements' compounds, so a missing competing phase is likelier than usual.", "A partly filled 5f shell has several states in r²SCAN, and a calculation can end in one that is up to 0.1 eV per atom above the lowest, with another gap and another ranking of the magnetic orders. In our tests against measurement, r²SCAN bound trivalent americium too weakly, by about 0.8 eV for each Am atom, and tetravalent by 0.4. So it can make americium divalent where it really isn't.", "The moments on plutonium and americium are the spins alone, without the orbital moment, which opposes the spin and is usually as large or larger. The real moments on plutonium and americium, and their order, may be quite different, or they may vanish.", "With spin–orbit coupling a gap in r²SCAN is usually too narrow, so it needn't be nearer the real one than the gap without.", "r²SCAN can choose the wrong magnetic order, or give one to a crystal that really has none."], "values": {"formation_energy_eV_per_atom": -3.127, "energy_above_hull_meV_per_atom": 26, "cohesive_energy_eV_per_atom": 5.68, "band_gap_eV": 0.16, "gap_is_direct": false, "least_direct_gap_eV": 0.21, "density_g_per_cm3": 9.84, "volume_Å3_per_atom": 17.47, "magnetic_order": "antiferromagnetic", "kind_of_order_is_decided_in_this_method": true, "net_moment_μB_per_formula_unit": 0.0, "formation_energy_with_spin_orbit_eV_per_atom": -3.183, "band_gap_with_spin_orbit_eV": 0.0, "dimensions_of_bonding": 3, "is_polar": false, "nearest_neighbours_Å": {"Pu–O": 2.17, "Am–O": 2.27, "Ra–O": 3.14}, "neighbours": {"Ra": "12 O at 3.14 Å [RaO₁₂ cuboctahedron]", "Pu": "6 O at 2.17 Å [PuO₆ octahedron]", "Am": "6 O at 2.27 Å [AmO₆ octahedron]", "O": "1 Pu at 2.17 Å, 1 Am at 2.27 Å and 4 Ra at 3.14 Å"}, "shortest_distances_of_other_pairs_Å": {"Ra–Pu": 3.84, "Ra–Am": 3.84}, "lowest_mixture_of_other_formulas": [{"formula": "RaAmO3", "space_group": "R-3c", "share_of_atoms": 0.5, "formation_energy_eV_per_atom": -3.024, "structure_is_by_analogy": true}, {"formula": "RaPuO3", "space_group": "R-3c", "share_of_atoms": 0.5, "formation_energy_eV_per_atom": -3.28, "structure_is_by_analogy": true}], "energy_above_that_mixture_meV_per_atom": 26}, "structure": {"cell": {"a": 8.874}, "sites": [["Ra", "8c", 0.25, 0.25, 0.25], ["Pu", "4a", 0, 0, 0], ["Am", "4b", 0.5, 0.5, 0.5], ["O", "24e", 0.2443, 0, 0]], "relaxed_in": "r²SCAN", "before_relaxation": {"source": "a guess, made by putting other elements into another crystal's structure, with its cell estimated from like compounds, by learned potentials and a fit to DFT's volumes", "space_group": "Fm-3m", "cell": {"a": 8.793}, "sites": [["Ra", "8c", 0.25, 0.25, 0.25], ["Pu", "4a", 0, 0, 0], ["Am", "4b", 0.5, 0.5, 0.5], ["O", "24e", 0.2407, 0, 0]]}}, "notes_on_the_results": {"notes": ["Through its 12 O, Ra shares faces with 6 Ra, 4 Pu and 4 Am, and corners with 12 Ra. Through its 6 O, Pu shares faces with 8 Ra, and corners with 6 Am. Through its 6 O, Am shares faces with 8 Ra, and corners with 6 Pu.", "The formation energy is relative to bcc Ra, distorted δ-Pu (not its usual form, antiferromagnetic in r²SCAN, unlike the real metal), distorted double hcp Am (antiferromagnetic in r²SCAN, unlike the real metal) and O₂ molecules.", "The relaxed crystal is itself among the listed phases, one built by analogy with a form of Ba₂SmUO₆.", "Radium, plutonium and americium have no stable isotopes, so this crystal is radioactive.", "In its magnetic order, a distortion shifts atoms by up to 0.06 Å, which is averaged out in the structure that is given. Before that averaging, Pu has 6 O (4 at 2.14 and 2 at 2.23 Å); Am has 6 O (2 at 2.21 and 4 at 2.30 Å).", "Its gap is called direct or indirect in the zone of the magnetic cell, which is twice as large as the crystal's primitive cell and folds its bands. r²SCAN puts the filled 5f levels of plutonium and americium too high and the empty ones too low, so the real gap may be much wider than r²SCAN's, as it was by 1.5 to 2 eV in our tests of three dioxides.", "With spin–orbit coupling it has no gap, as the valence and conduction bands touch."]}, "run_times": {"relaxation_and_ground_state": ["r²SCAN single point, 13 runs (10 atoms, spin-polarised): from 25 s to 85 s (both of those: 5×5×5 k-mesh, light settings) on 4 vCPUs (Intel Xeon), summing to 12 min.", "r²SCAN single point, 12 runs (spin-polarised): from 25 s (20 atoms, 108 k-points, light settings) to 4.4 min (20 atoms, 108 k-points) on 16 vCPUs (Intel Xeon), summing to 18 min.", "r²SCAN relaxation, 10 runs (spin-polarised): from 31 s (10 atoms, 6×6×6 k-mesh, 2 steps) to 15 min (40 atoms, 54 k-points, 10 steps) on 16 vCPUs (Intel Xeon), summing to 45 min.", "r²SCAN single point with band energies, 4 runs (20 atoms, spin-polarised): from 30 s (36 k-points, bands at 15 k-points) to 80 s (108 k-points, bands at 63 k-points) on 16 vCPUs (Intel Xeon), summing to 3.9 min.", "r²SCAN+SOC single point with band energies (20 atoms, 36 k-points, bands at 15 k-points): 6.6 min on 16 vCPUs (Intel Xeon).", "Together these used 21 vCPU-hours."]}}